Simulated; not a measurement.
{"formula": "Ba8RhAu2", "space_group": "C2/m", "property": "Bader charges", "method": {"name": "r²SCAN+rVV10, with Bader's analysis of the density", "program": "our DFT code", "known_error": "In our tests on over 100 crystals, our DFT code's and VASP's mean charges of an element differed by 0.01 e in the median, and by about 0.3 e at most, in perchlorates, where our DFT code's match a calculation with all the electrons."}, "notes": ["Sites are numbered by element in the order of the structure's list, and are given only where an element's atoms differ by 0.05 e or more.", "A Bader charge is not an oxidation state: in a salt it's usually smaller, and in an alloy it also counts how the atoms share the space.", "Our own script averages the atoms' charges, and gives any maximum of the density on a bond between two like atoms of a non-metal or metalloid to those atoms.", "Electrons between the atoms, as in an electride, count as an atom's unless the density has a maximum there.", "The values leave out spin–orbit coupling."], "values": {"mean_charges_e": {"Ba": 0.66, "Rh": -1.97, "Au": -1.58}, "charges_of_unlike_sites_e": {"Ba1": 0.37, "Ba2": 0.86, "Ba3": 0.75, "Ba4": 0.65}, "mean_basin_volumes_Å3": {"Ba": 51.7, "Rh": 44.9, "Au": 45.6}, "electrons_outside_the_atoms_per_formula_unit": 0.12}, "structure": {"cell": {"a": 31.04, "b": 4.642, "c": 7.937, "beta": 104.71}, "sites": [["Ba", "4i", 0.0578, 0, 0.3624], ["Ba", "4i", 0.1882, 0, 0.8552], ["Ba", "4i", 0.309, 0, 0.6446], ["Ba", "4i", 0.4451, 0, 0.1037], ["Rh", "2a", 0, 0, 0], ["Au", "4i", 0.2508, 0, 0.2468]], "relaxed_in": "r²SCAN+rVV10", "starting_structure": "a calculated one from the Alexandria database"}, "ground_state": {"method": "r²SCAN+rVV10", "program": "our DFT code", "energy_above_hull_meV_per_atom": 28, "magnetic_order": "none"}, "notes_on_the_results": {"notes": ["The density has maxima away from the nuclei, whose 0.12 electrons per formula unit belong to no atom."]}, "run_times": {"this_property": ["Our DFT code, r²SCAN+rVV10 single point with Bader charges (11 atoms, 192 k-points): 42 s on 16 vCPUs (AMD EPYC)."]}}